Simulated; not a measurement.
{"formula": "La2Ni5Ga3", "space_group": "Ibam", "property": "optical response and colour of a metal", "method": {"name": "r²SCAN", "program": "dft", "known_error": "In our tests on 21 metals, its reflectance near 633 nm missed the measured one by 4 percentage points in the median, but by 19 to 28 in copper, TiN and AuAl₂, and in an earlier test by 38 in VN."}, "notes": ["The spectrum is that of independent particles, without local fields or spin–orbit coupling. The free electrons' damping isn't calculated, but taken as 0.1 eV. The transitions between bands are smeared by 0.1 eV, and their lifetimes, which would smooth peaks and dips, are left out.", "A reflectance is a flat surface's at normal incidence, and the colour is that of its mirror reflection in daylight. They and ε are means over polarisations. The film is free-standing and has that mean ε, and the sunlight is AM1.5G. The sphere is far smaller than the wavelength, and a value for a range is a mean over photon energy.", "r²SCAN misplaces the f levels of La, so the transitions from or to them are unreliable.", "The lowest plasmon is taken as the first energy at which ε₁ rises through zero with an ε₂ under 2, or under 5 if that zero is sharp. The strongest peak of energy loss can lie far higher. Over 8 eV ε₁ often grazes zero, so the plasmon can be many eV wide, and another zero could have counted. Its energy hasn't been tested against measurement."], "structure": {"cell": {"a": 9.838, "b": 11.731, "c": 5.795}, "sites": [["La", "8j", 0.238, 0.1265, 0], ["Ni", "4a", 0, 0, 0.25], ["Ni", "8g", 0, 0.2787, 0.25], ["Ni", "8j", 0.1499, 0.3844, 0], ["Ga", "4b", 0.5, 0, 0.25], ["Ga", "8j", 0.1021, 0.863, 0]], "relaxed_in": "r²SCAN", "starting_structure": "a calculated one from the Alexandria database"}, "values": {"unscreened_plasma_energy_of_free_electrons_eV": 3.0, "least_unscreened_plasma_energy_over_polarisations_eV": 2.66, "polarisation_of_plasmon_and_onset": "along b", "lowest_plasmon_eV": 13.32, "interband_onset_eV": null, "reflectance_percent": {"450 nm": 52, "550 nm": 58, "633 nm": 62, "650 nm": 63}, "permittivity_at_633_nm": {"ε1": -7.9, "ε2": 19}, "interband_ε2": {"0.5 eV": 85, "0.75 eV": 56, "1 eV": 45, "1.25 eV": 33, "1.5 eV": 28, "2 eV": 18, "3 eV": 11, "5 eV": 5.8}, "plasmonic_quality_−ε1/ε2_at_633_nm": 0.41, "colour_CIELAB": {"L*": 81, "a*": 2, "b*": 6, "C*": 6}, "sunlight_absorbed_by_an_opaque_piece_percent": 37, "daylight_through_a_10_nm_film_percent": 27, "width_of_hyperbolic_range_eV": 0.0, "absorption_of_a_small_sphere_in_water_um2_per_um3": {"400 to 700 nm": 19, "700 to 1350 nm": 4.6}, "mean_interband_ε2_from_800_to_2500_nm": 46}, "ground_state": {"method": "r²SCAN", "program": "dft", "energy_above_hull_meV_per_atom": 60, "magnetic_order": "none"}, "notes_on_the_results": {"notes": ["The free electrons' plasma energy is 3.00 eV (2.7 along a, 3.3 along b and 3.0 along c). The plasmon is given for light polarised along b, where the crystal conducts best. That polarisation's ε₁ first rises through zero at 6.14 eV, but with an ε₂ of 4.1 that is too damped to count as a plasmon. With such a loss a zero counts only if its width is under a fifth of its energy, and this one's width is 2.48 eV. The lowest zero that is sharp, or has little loss, is the plasmon at 13.32 eV.", "Up to 8 eV, the mean ε₂ of the transitions between bands has a local peak of 5.3 at 7.0 eV. For light polarised along b, the ε₂ of the transitions between bands is already over 1 at 0.3 eV, the lowest energy that is looked at, so no onset is given. A clear window, in which it stays under 1 just above the plasmon, is looked for only where the plasmon lies under 5 eV.", "At 633 nm, depending on the polarisation, it reflects 63% along a, 64% along b and 59% along c, a contrast of 5 points.", "The absorption of a small sphere of it in water has no strong, clear peak between 0.5 and 5 eV, but rises to 89 μm² per μm³ by 5 eV. The sphere's plasmon needs ε₁ near −3.5 and a small ε₂.", "From 6.14 eV to 6.87 eV, ε₁ is negative for one polarisation and positive for another. But to count as hyperbolic it has to be larger in size than ε₂ in both, and no such range is 0.05 eV wide. Within that stretch it comes nearest at 6.68 eV, where ε is −1.0 + 5.0i along a, −0.07 + 5.3i along b and 0.53 + 5.2i along c."]}, "run_times": {"this_property": ["r²SCAN single point with independent-particle optics (20 atoms, 192 k-points, 96-point k-mesh for the optics, 350 bands, k·p interpolation between the k-points): 1.8 min on 16 vCPUs (Intel Xeon)."]}}